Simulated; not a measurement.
{"material": "amorphous Hf₀.₈Sr₀.₂O₁.₈ on GaN", "family": "amorphous insulators on GaN and silicon carbide", "design": {"channel": "GaN", "host": "Hf", "guest": "Sr", "share": 0.2, "nitrogen": 0}, "what": "one cell of amorphous Hf₀.₈Sr₀.₂O₁.₈", "formula": "Hf28Sr7O63", "method": "Quenched from the melt with the learned potential PET-MAD, which also gave the vibrations, and relaxed with its cell in r²SCAN (our DFT code). The gap with vibrations is from one snapshot, so its difference from the gap at rest is noisy. A gap is at Γ. It passes over one filled level for every 20 anions, and up to as many empty ones that are spread over fewer than ten atoms. The optical permittivity is from r²SCAN in VASP.", "check_against_measurements": {"summary": "Barriers for holes were compared with 18 photoemission values from three groups, mostly of simple oxides on GaN. A change of insulator within one group's values was 0.63 eV off, against 1.03 eV for predicting no change, but among the metal oxides alone it was hardly better than predicting no change. Barriers for electrons failed the same check (1.6 eV off, no better than no change), and oxynitrides, the interface's own dipole and the other properties are unchecked.", "properties": {"barrier for holes": {"bar": "missed, with an error in a change of 0.63 eV, where 0.5 was allowed and predicting no change gives 1.03", "least_change_taken_as_resolved": "0.65 eV"}}, "failed": {"barrier for electrons": "an error in a change of 1.63 eV, against a bar of 0.50 and 1.60 for predicting no change"}}, "known_limit": "Against 12 measured cases on GaN and SiC, ten of this method's conduction edges were within about 0.8 eV, as often high as low. MgO's was about 3 eV too low, and that of an oxide of Al and Ti 1.5 eV too high. So a change in the barrier for electrons between insulators was no better than predicting none.", "caveats": ["By our own rule, a cell is partly crystallised if its cations' strongest Bragg peak is over half a perfect crystal's. Glassy ones have 0.15 to 0.4 of it, and some lie between.", "The hybrid's gaps of these glasses can miss those of real films by about 2 eV either way. Silica's is 9.9 eV against a measured 8.9 (Afanas'ev and Stesmans, 2000), and MgO's barriers on GaN are 2.3 eV for holes and 0.1 for electrons, against a measured 1.2 and 2.8 (Supardan and colleagues, 2019)."], "quench_ps": 14.1, "partly_crystallised": false, "density_g_cm3": 8.246, "optical_permittivity_zz": 3.961, "gap_ev": {"r2scan": 4.691, "hse06": 5.749, "dielectric_dependent_pbe0": 6.524, "dielectric_dependent_pbe0_with_vibrations": 6.287}, "cations": {"Hf": {"anions_around": 6.25, "median_bond_angstrom": 2.094}, "Sr": {"anions_around": 7.714, "median_bond_angstrom": 2.638}}, "largest_force_left_ev_angstrom": 0.039, "structure_from_learned_potential": {"lattice_angstrom": [[11.014, 0.0, 0.0], [0.0, 11.014, 0.0], [0.0, 0.0, 11.014]], "sites_fractional": [["Hf", 0.5915, 0.5782, 0.5707], ["Hf", 0.3966, 0.3779, 0.4566], ["Hf", 0.1156, 0.569, 0.3459], ["Sr", 0.245, 0.7862, 0.1017], ["Hf", 0.9806, 0.004, 0.1294], ["O", 0.5278, 0.3924, 0.5875], ["O", 0.0734, 0.5782, 0.5236], ["Hf", 0.7283, 0.4267, 0.0308], ["O", 0.4373, 0.1954, 0.5072], ["O", 0.5449, 0.7452, 0.5085], ["O", 0.1487, 0.395, 0.7318], ["O", 0.5412, 0.9746, 0.5495], ["O", 0.2017, 0.7273, 0.3144], ["Hf", 0.4886, 0.2021, 0.6848], ["O", 0.46, 0.0506, 0.7883], ["O", 0.9586, 0.7891, 0.1185], ["O", 0.6271, 0.9916, 0.9926], ["O", 0.9533, 0.2657, 0.698], ["Sr", 0.7622, 0.1267, 0.8838], ["O", 0.0943, 0.3072, 0.9514], ["Sr", 0.3535, 0.4408, 0.1426], ["O", 0.0041, 0.52, 0.9683], ["Hf", 0.9833, 0.4029, 0.8232], ["O", 0.7449, 0.3002, 0.3575], ["Hf", 0.4765, 0.52, 0.8422], ["O", 0.6234, 0.0695, 0.3351], ["Hf", 0.696, 0.6955, 0.8208], ["Hf", 0.4248, 0.8303, 0.6266], ["O", 0.7666, 0.5224, 0.4939], ["O", 0.8136, 0.3525, 0.8879], ["O", 0.6579, 0.1851, 0.7018], ["O", 0.4477, 0.3437, 0.8036], ["O", 0.9866, 0.923, 0.3092], ["O", 0.3091, 0.9745, 0.5989], ["O", 0.3405, 0.832, 0.7942], ["Hf", 0.8543, 0.8042, 0.28], ["Hf", 0.9141, 0.6454, 0.5703], ["O", 0.7401, 0.7089, 0.6376], ["O", 0.4649, 0.0841, 0.1942], ["O", 0.685, 0.5245, 0.2097], ["Hf", 0.1152, 0.2179, 0.6355], ["O", 0.0177, 0.3972, 0.3236], ["O", 0.8423, 0.7931, 0.8576], ["O", 0.0464, 0.1321, 0.4867], ["Hf", 0.5759, 0.6607, 0.1105], ["Hf", 0.9463, 0.692, 0.9709], ["Hf", 0.6966, 0.8886, 0.5938], ["Hf", 0.2753, 0.0093, 0.7825], ["O", 0.7961, 0.979, 0.1867], ["O", 0.2147, 0.3028, 0.4952], ["Hf", 0.6084, 0.2361, 0.2544], ["O", 0.4601, 0.3238, 0.2963], ["O", 0.5916, 0.8433, 0.7544], ["O", 0.2968, 0.7353, 0.539], ["O", 0.9462, 0.01, 0.9466], ["O", 0.446, 0.6242, 0.6937], ["Hf", 0.267, 0.3307, 0.8684], ["Hf", 0.3821, 0.689, 0.3785], ["O", 0.3045, 0.5087, 0.907], ["O", 0.6787, 0.7789, 0.2095], ["O", 0.493, 0.5416, 0.4227], ["O", 0.9175, 0.6379, 0.3442], ["O", 0.8724, 0.4101, 0.1432], ["O", 0.2659, 0.0993, 0.3301], ["Hf", 0.4381, 0.0409, 0.3992], ["Sr", 0.8486, 0.0862, 0.3942], ["Hf", 0.8184, 0.4653, 0.3181], ["O", 0.2749, 0.1939, 0.7377], ["O", 0.3273, 0.9898, 0.9688], ["O", 0.2813, 0.5048, 0.3748], ["O", 0.6513, 0.5263, 0.7611], ["O", 0.1599, 0.9908, 0.1264], ["O", 0.4094, 0.8725, 0.3465], ["O", 0.9886, 0.1621, 0.2241], ["O", 0.7899, 0.8637, 0.4415], ["O", 0.5381, 0.7001, 0.9239], ["O", 0.5493, 0.4884, 0.0155], ["Hf", 0.2955, 0.1132, 0.1242], ["Hf", 0.4892, 0.9011, 0.9129], ["Hf", 0.9701, 0.913, 0.7821], ["Sr", 0.146, 0.9, 0.4608], ["O", 0.4836, 0.8385, 0.0908], ["O", 0.0988, 0.0386, 0.7283], ["O", 0.8217, 0.9772, 0.6905], ["O", 0.0783, 0.7769, 0.8783], ["O", 0.1964, 0.279, 0.1838], ["O", 0.4221, 0.6411, 0.1973], ["Hf", 0.6123, 0.9527, 0.1691], ["Hf", 0.1256, 0.2246, 0.347], ["O", 0.6654, 0.2623, 0.0895], ["Hf", 0.0512, 0.3878, 0.1157], ["O", 0.143, 0.5334, 0.1597], ["Sr", 0.7589, 0.3558, 0.644], ["Sr", 0.1911, 0.638, 0.7156], ["O", 0.3389, 0.2442, 0.008], ["O", 0.9997, 0.7948, 0.631], ["O", 0.7616, 0.6163, 0.9855], ["O", 0.9229, 0.5471, 0.7231]]}, "structure_after_r2scan": {"lattice_angstrom": [[11.186, 0.054, -0.025], [0.054, 10.902, -0.032], [-0.025, -0.032, 10.93]], "sites_fractional": [["Hf", 0.593, 0.5778, 0.5691], ["Hf", 0.3977, 0.3792, 0.4569], ["Hf", 0.1154, 0.568, 0.3465], ["Sr", 0.2359, 0.7812, 0.0943], ["Hf", 0.982, 0.0074, 0.1289], ["O", 0.5312, 0.3911, 0.584], ["O", 0.0718, 0.5783, 0.525], ["Hf", 0.7314, 0.4264, 0.0299], ["O", 0.4307, 0.1958, 0.5076], ["O", 0.5483, 0.7487, 0.5105], ["O", 0.1472, 0.3976, 0.733], ["O", 0.5372, 0.9807, 0.5521], ["O", 0.2, 0.7272, 0.3119], ["Hf", 0.4858, 0.1954, 0.6856], ["O", 0.4539, 0.0486, 0.793], ["O", 0.9611, 0.7869, 0.1186], ["O", 0.6261, 0.9895, 0.9903], ["O", 0.9547, 0.2696, 0.6895], ["Sr", 0.7589, 0.1243, 0.8885], ["O", 0.0962, 0.306, 0.9498], ["Sr", 0.3517, 0.4399, 0.1422], ["O", 0.0023, 0.5187, 0.97], ["Hf", 0.9834, 0.4035, 0.822], ["O", 0.7483, 0.2999, 0.3596], ["Hf", 0.478, 0.5197, 0.8419], ["O", 0.6257, 0.072, 0.3347], ["Hf", 0.6974, 0.6962, 0.8207], ["Hf", 0.4248, 0.8292, 0.6275], ["O", 0.7677, 0.5215, 0.4953], ["O", 0.8163, 0.3506, 0.8862], ["O", 0.6526, 0.1821, 0.7059], ["O", 0.444, 0.3431, 0.7998], ["O", 0.9849, 0.9266, 0.3102], ["O", 0.3051, 0.9722, 0.6051], ["O", 0.3423, 0.8284, 0.7974], ["Hf", 0.8557, 0.8066, 0.2791], ["Hf", 0.9132, 0.6463, 0.5694], ["O", 0.7412, 0.7109, 0.6375], ["O", 0.4655, 0.083, 0.1946], ["O", 0.6868, 0.5223, 0.2115], ["Hf", 0.1157, 0.2177, 0.6346], ["O", 0.0183, 0.3974, 0.3255], ["O", 0.8414, 0.7958, 0.8568], ["O", 0.0506, 0.1293, 0.4839], ["Hf", 0.5767, 0.6598, 0.113], ["Hf", 0.9451, 0.6923, 0.9683], ["Hf", 0.6918, 0.8906, 0.5919], ["Hf", 0.2715, 0.007, 0.7856], ["O", 0.7992, 0.9809, 0.1842], ["O", 0.2137, 0.3037, 0.495], ["Hf", 0.6127, 0.24, 0.2558], ["O", 0.4632, 0.3248, 0.2964], ["O", 0.5907, 0.844, 0.7547], ["O", 0.298, 0.7321, 0.5401], ["O", 0.945, 0.0126, 0.9456], ["O", 0.4498, 0.6241, 0.6919], ["Hf", 0.2672, 0.3328, 0.8673], ["Hf", 0.3773, 0.6887, 0.3764], ["O", 0.3086, 0.5119, 0.9082], ["O", 0.6835, 0.7791, 0.2074], ["O", 0.4904, 0.544, 0.4228], ["O", 0.9175, 0.6385, 0.3466], ["O", 0.8732, 0.409, 0.1429], ["O", 0.2684, 0.0992, 0.3285], ["Hf", 0.4402, 0.044, 0.3951], ["Sr", 0.8521, 0.0891, 0.3971], ["Hf", 0.8218, 0.4651, 0.3187], ["O", 0.2723, 0.1924, 0.7389], ["O", 0.3258, 0.9852, 0.9739], ["O", 0.2804, 0.5047, 0.375], ["O", 0.6512, 0.525, 0.7607], ["O", 0.1583, 0.9902, 0.1278], ["O", 0.4036, 0.8734, 0.3544], ["O", 0.9902, 0.17, 0.2173], ["O", 0.7874, 0.8665, 0.4403], ["O", 0.5411, 0.6993, 0.925], ["O", 0.5527, 0.4858, 0.0155], ["Hf", 0.2965, 0.1101, 0.1249], ["Hf", 0.487, 0.8982, 0.9153], ["Hf", 0.9665, 0.9152, 0.7783], ["Sr", 0.1492, 0.9017, 0.4575], ["O", 0.4879, 0.8393, 0.0953], ["O", 0.0974, 0.0389, 0.7299], ["O", 0.8193, 0.9796, 0.6877], ["O", 0.0763, 0.7777, 0.8775], ["O", 0.1982, 0.278, 0.184], ["O", 0.4227, 0.6405, 0.1958], ["Hf", 0.6172, 0.9538, 0.1671], ["Hf", 0.129, 0.225, 0.3474], ["O", 0.6699, 0.2599, 0.0896], ["Hf", 0.05, 0.3821, 0.116], ["O", 0.142, 0.5291, 0.1602], ["Sr", 0.7558, 0.3499, 0.6445], ["Sr", 0.1894, 0.6396, 0.7151], ["O", 0.3368, 0.2427, 0.0071], ["O", 0.9984, 0.7971, 0.6281], ["O", 0.7633, 0.6156, 0.9852], ["O", 0.9227, 0.5523, 0.7271]]}, "run_times": ["r²SCAN and HSE06 on the channel's crystal in our DFT code (4 atoms): 11 s on 16 vCPUs (Intel Xeon).", "melt, quench and vibrations of the glass with PET-MAD, 6 runs (98 atoms): 1,876 to 2,606 s each on 4 vCPUs (AMD EPYC).", "r²SCAN relaxation of the glass in our DFT code, 6 runs (98 atoms): 123 to 429 s each on 16 vCPUs (AMD EPYC, Intel Xeon).", "levels of the glass in our DFT code, once with HSE06 and twice with dielectric-dependent PBE0, 6 runs (98 atoms): 647 to 1,351 s each on 16 vCPUs (AMD EPYC, Intel Xeon).", "melt and quench of the insulator on the channel with PET-MAD, 10 runs (275 atoms): 570 to 1,622 s each on 16 vCPUs (AMD EPYC, Intel Xeon).", "r²SCAN relaxation of the stack in our DFT code, 10 runs (365 atoms): 509 to 1,015 s each on 16 vCPUs (AMD EPYC, Intel Xeon)."]}